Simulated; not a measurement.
{"formula": "BaSrAg2Se2F2", "space_group": "P4mm", "property": "band gap under pressure", "method": {"name": "r²SCAN, from cells of slightly less and more volume with the shape and atoms relaxed, at 0 K", "program": "dft", "known_error": "In our tests of r²SCAN on nine mostly stiff crystals without moments, the gap's dE/d ln V was on average 1.0 eV from the measured one and its dE/dP 7 meV per GPa, though a soft crystal's error per GPa can be many times that."}, "notes": ["The remaining notes are on the crystal's structure and ground state.", "r²SCAN puts Cu's and Ag's filled d levels too high, so such a compound's gap is typically 0.6 to 1.1 eV too narrow, and can close."], "values": {"gap_slope_with_pressure_meV_per_GPa": 46.3, "gap_slope_with_log_volume_eV": -2.54, "least_direct_gap_slope_with_log_volume_eV": -2.54, "hydrostatic_bulk_modulus_GPa": 54.9}, "structure": {"cell": {"a": 4.256, "c": 9.424}, "sites": [["Ag", "2c", 0.5, 0, 0], ["Ba", "1a", 0, 0, 0.3513], ["Sr", "1b", 0.5, 0.5, 0.6582], ["Se", "1a", 0, 0, 0.8124], ["Se", "1b", 0.5, 0.5, 0.1905], ["F", "2c", 0.5, 0, 0.5182]], "relaxed_in": "r²SCAN", "starting_structure": "a calculated one from the Open Quantum Materials Database"}, "ground_state": {"method": "r²SCAN", "program": "dft", "energy_above_hull_meV_per_atom": 7, "band_gap_eV": 1.62, "magnetic_order": "none"}, "notes_on_the_results": {"notes": ["With 2% less and more volume (steps of 0.02 in ln V), and the shape and atoms relaxed, the pressure changes by +1.15 and −1.05 GPa, which is a bulk modulus of 54.9 GPa. Each 1% of volume changes a by 0.25% and c by 0.50%.", "The r²SCAN gap changes by +51 meV when squeezed and by −51 meV when stretched, so dE/d ln V is −2.54 eV and dE/dP is 46.3 meV per GPa.", "The gap stays direct, so the least direct gap has nearly the same slope."]}, "run_times": {"this_property": ["r²SCAN relaxation in a fixed cell, 7 runs (8 atoms, 216 k-points): from 26 s (2 steps) to 36 s (3 steps) on 4 vCPUs (AMD EPYC), summing to 3.6 min.", "r²SCAN single point with band energies, 3 runs (8 atoms, 64 k-points, bands at 30 k-points): 13 to 14 s each on 4 vCPUs (AMD EPYC), summing to 41 s.", "Together these used 17 vCPU-minutes."]}}